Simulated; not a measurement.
{"formula": "Sr2Ru2CP2", "space_group": "C2/m", "property": "plasma frequency and Fermi velocity", "method": {"name": "r²SCAN", "program": "The DFT code and BoltzTraP2 26.3.1", "known_error": "In our tests on 28 metals, its plasma frequencies missed the measured ones by 13% in the median and were mostly too high, most of all in the magnets Fe and FeSn, at 1.7 and 2.6 times the measured."}, "notes": ["BoltzTraP2 interpolated the bands from 1224 irreducible k-points. The sums over the Fermi surface are at 300 K, without spin–orbit coupling. The plasma frequency is Drude's, unscreened. All electrons are taken to have one mean free path λ, which isn't calculated. Correlations that make electrons heavier are left out."], "values": {"plasma_frequency_eV": 3.31, "rms_fermi_velocity_1e5_m_per_s": 3.81, "resistivity_times_mean_free_path_1e-16_ohm_m2": 19.6, "lowest_plasma_frequency_eV": 1.95, "highest_plasma_frequency_eV": 4.5, "resistivity_times_mean_free_path_along_best_axis_1e-16_ohm_m2": 12.3, "resistivity_times_mean_free_path_along_worst_axis_1e-16_ohm_m2": 41.0}, "structure": {"cell": {"a": 11.229, "b": 3.987, "c": 7.14, "beta": 123.79}, "sites": [["Sr", "4i", 0.4376, 0, 0.6805], ["Ru", "4i", 0.1871, 0, 0.0698], ["C", "2a", 0, 0, 0], ["P", "4i", 0.1928, 0, 0.7466]], "relaxed_in": "r²SCAN", "starting_structure": "a calculated one from the Alexandria database"}, "ground_state": {"method": "r²SCAN", "program": "dft", "energy_above_hull_meV_per_atom": 30, "magnetic_order": "none"}, "notes_on_the_results": {"notes": ["The plasma frequency is 4.50 eV along b, 2.97 at 12° from the normal to the bc plane and 1.95 at 12° from c, with a root mean square of 3.31. On their own k-mesh, these sums have 0.55 states per eV and atom at the Fermi level.", "The resistivity times λ is 12.3 × 10⁻¹⁶ Ω m² along b, 21.0 at 13° from the normal to the bc plane and 41.0 at 13° from c, with a harmonic mean of 19.6."]}, "run_times": {"this_property": ["r²SCAN single point with band energies, 5 runs (7 atoms, 360 k-points): from 9 s (bands at 164 k-points) to 16 s (bands at 1,224 k-points) on 16 vCPUs (AMD EPYC), summing to 56 s.", "BoltzTraP2, band interpolation and Boltzmann transport, 3 runs (7 atoms, 4 bands): from 4 s (164 irreducible k-points) to 10 s (1,224 irreducible k-points) on 4 vCPUs (AMD EPYC), summing to 18 s.", "Together these used 16 vCPU-minutes."]}}